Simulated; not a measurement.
{"formula": "MgMnSnCl6", "space_group": "P-31c", "property": "band gap", "method": {"name": "HSE06, without phonons or spin–orbit coupling, but for the values that name the coupling", "program": "dft"}, "notes": ["HSE06's band edges were sought on its k-mesh, at points where the ground state's bands lie at or near their edges, and where its own levels pointed to a narrower gap. So a place that symmetry doesn't fix is usually taken from those bands, and is only rough.", "Excitations within a partly filled d shell can absorb light far below this gap.", "That is with the moments along c, and is only an estimate, since a magnet's band edges may be other states in the two methods.", "Coordinates of k are in the reciprocal axes of the conventional cell.", "The remaining notes are on the crystal's structure and ground state.", "r²SCAN+U+rVV10 can choose the wrong magnetic order, or give one to a crystal that really has none."], "values": {"band_gap_eV": 4.15, "gap_type": "direct", "valence_top_at": "near k = (0.33, 0.33, 0.39)", "conduction_bottom_at": "near k = (0.33, 0.33, 0.39)", "least_direct_gap_eV": 4.15, "band_gap_with_spin_orbit_eV": 3.94, "sizes_of_the_largest_moments_within_atomic_spheres_μB": {"Mn": 4.49}}, "structure": {"cell": {"a": 6.478, "c": 12.157}, "sites": [["Mg", "2c", "1/3", "2/3", 0.25], ["Mn", "2d", "2/3", "1/3", 0.25], ["Sn", "2b", 0, 0, 0], ["Cl", "12i", 0.0039, 0.363, 0.1332]], "relaxed_in": "r²SCAN+U+rVV10 (U = 1.7 eV on Mn)", "starting_structure": "a calculated one from the Alexandria database"}, "ground_state": {"method": "r²SCAN+U+rVV10", "program": "dft", "energy_above_hull_meV_per_atom": 26, "band_gap_eV": 3.55, "band_gap_with_spin_orbit_eV": 3.34, "magnetic_order": "antiferromagnetic"}, "notes_on_the_results": {"notes": ["The gap with spin–orbit coupling is HSE06's, less the 0.21 eV that the coupling takes from the gap in r²SCAN+U+rVV10 on this structure."], "on_the_method": {"known_error": "We have no test on such salts of divalent manganese, and in our tests on ten ionic halides without moments, to which it gave 4 to 6 eV, HSE06 was 1.1 to 2.6 eV narrower than the measured band gap."}}, "run_times": {"this_property": ["HSE06 single point with band energies (18 atoms, 18 k-points, bands at 5 k-points, spin-polarised): 2.3 min on 16 vCPUs (Intel Xeon)."]}}